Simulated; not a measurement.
{"formula": "Y2Pd2In", "space_group": "Immm", "property": "plasma frequency and Fermi velocity", "method": {"name": "r²SCAN", "program": "The DFT code and BoltzTraP2 26.3.1", "known_error": "In our tests on 28 metals, its plasma frequencies missed the measured ones by 13% in the median and were mostly too high, most of all in the magnets Fe and FeSn, at 1.7 and 2.6 times the measured."}, "notes": ["BoltzTraP2 interpolated the bands from 2158 irreducible k-points. The sums over the Fermi surface are at 300 K, without spin–orbit coupling. The plasma frequency is Drude's, unscreened. All electrons are taken to have one mean free path λ, which isn't calculated. Correlations that make electrons heavier are left out."], "caution": "The crystal's structure or ground state is in some doubt; see the notes after the results.", "structure": {"cell": {"a": 4.555, "b": 5.856, "c": 8.272}, "sites": [["Y", "4i", 0, 0, 0.2952], ["Pd", "4g", 0, 0.2732, 0], ["In", "2b", 0, 0.5, 0.5]], "relaxed_in": "r²SCAN", "starting_structure": "a calculated one from the Alexandria database"}, "values": {"plasma_frequency_eV": 4.09, "rms_fermi_velocity_1e5_m_per_s": 5.0, "resistivity_times_mean_free_path_1e-16_ohm_m2": 15.7, "lowest_plasma_frequency_eV": 2.7, "highest_plasma_frequency_eV": 4.98, "resistivity_times_mean_free_path_along_best_axis_1e-16_ohm_m2": 11.8, "resistivity_times_mean_free_path_along_worst_axis_1e-16_ohm_m2": 31.7}, "ground_state": {"method": "r²SCAN", "program": "dft", "energy_above_hull_meV_per_atom": 47, "magnetic_order": "none"}, "notes_on_the_results": {"notes": ["The plasma frequency is 4.98 eV along a, 4.27 along c and 2.70 along b, with a root mean square of 4.09. On their own k-mesh, these sums have 0.57 states per eV and atom at the Fermi level.", "The resistivity times λ is 11.8 × 10⁻¹⁶ Ω m² along a, 13.3 along c and 31.7 along b, with a harmonic mean of 15.7.", "The remaining notes are on the crystal's structure and ground state.", "The crystal lies 47 meV per atom above another structure of this formula, one from the Materials Project in space group P4/mbm."]}, "run_times": {"this_property": ["r²SCAN single point with band energies, 5 runs (5 atoms, 576 k-points): from 12 s (bands at 115 k-points) to 30 s (bands at 320 k-points) on 4 vCPUs (Intel Xeon), summing to 1.7 min.", "r²SCAN single point with band energies, 2 runs (5 atoms, 576 k-points): 9 s (bands at 766 k-points) and 13 s (bands at 2,158 k-points) on 16 vCPUs (Intel Xeon).", "BoltzTraP2, band interpolation and Boltzmann transport, 4 runs (5 atoms): from 3 s (4 bands, 115 irreducible k-points) to 23 s (5 bands, 2,158 irreducible k-points) on 4 vCPUs (AMD EPYC), summing to 35 s.", "Together these used 15 vCPU-minutes."]}}